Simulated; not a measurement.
{"formula": "YIrBi", "space_group": "F-43m", "property": "relaxed structure and formation energy", "method": {"name": "r²SCAN+rVV10", "program": "dft"}, "notes": ["A learned potential took the relaxation's first steps, and DFT finished it. No distortion of lower symmetry was looked for, except any that an order of spins or orbitals brings, so the crystal may be unstable against one.", "The values with spin–orbit coupling rest on a further run, with no atom moved. All the others leave it out. In our tests on four compounds of Pb, formation energies lay 0.12 eV per atom below measured enthalpies on average without the coupling, and 0.03 below with it.", "The hull is built from a list of measured and predicted phases of these elements, in the same method. Most of those were relaxed by a learned potential and then loosely by DFT, which in a few left the potential's cell as it was.", "In our tests the cohesive energies of 22 transition metals missed by 0.4 eV per atom on average, and a compound carries its elements' errors in proportion.", "Without spin–orbit coupling, which lowers free atoms of Tl, Pb, Bi and Po, the cohesive energy is too high.", "The states at the Fermi level are averaged over about 0.1 eV.", "The formation energy is relative to hcp Y (ferromagnetic in r²SCAN+rVV10, unlike the real metal; the moments lower that metal by about 40 meV per Y atom), fcc Ir and rhombohedral Bi.", "Our list of phases has no other structure of this formula, so none was compared."], "structure": {"cell": {"a": 6.632}, "sites": [["Y", "4a", 0, 0, 0], ["Ir", "4c", 0.25, 0.25, 0.25], ["Bi", "4b", 0.5, 0.5, 0.5]], "relaxed_in": "r²SCAN+rVV10", "before_relaxation": {"source": "a calculated one from the Open Quantum Materials Database", "space_group": "F-43m", "cell": {"a": 6.702}, "sites": [["Y", "4a", 0, 0, 0], ["Ir", "4c", 0.25, 0.25, 0.25], ["Bi", "4b", 0.5, 0.5, 0.5]]}}, "values": {"formation_energy_eV_per_atom": -0.7, "energy_above_hull_meV_per_atom": 110, "cohesive_energy_eV_per_atom": 5.53, "band_gap_eV": 0.0, "states_at_fermi_level_per_eV_per_atom": 0.85, "unenhanced_sommerfeld_coefficient_mJ_per_K2_per_mol_of_atoms": 1.99, "density_g_per_cm3": 11.16, "volume_Å3_per_atom": 24.31, "magnetic_order": "none", "formation_energy_with_spin_orbit_eV_per_atom": -0.64, "band_gap_with_spin_orbit_eV": 0.0, "states_at_fermi_level_with_spin_orbit_per_eV_per_atom": 0.9, "dimensions_of_bonding": 3, "is_polar": false, "nearest_neighbours_Å": {"Ir–Bi": 2.87, "Y–Ir": 2.87}, "neighbours": {"Y": "4 Ir at 2.87 Å and 6 Bi at 3.32 Å", "Ir": "4 Y at 2.87 Å and 4 Bi at 2.87 Å", "Bi": "4 Ir at 2.87 Å and 6 Y at 3.32 Å"}, "lowest_mixture_of_other_formulas": [{"formula": "YIr2", "space_group": "Fd-3m", "share_of_atoms": 0.429, "formation_energy_eV_per_atom": -0.852, "structure_is_from": "the Materials Project"}, {"formula": "YBi", "space_group": "Fm-3m", "share_of_atoms": 0.381, "formation_energy_eV_per_atom": -1.141, "structure_is_from": "the Materials Project"}, {"formula": "IrBi3", "space_group": "Im-3", "share_of_atoms": 0.191, "formation_energy_eV_per_atom": -0.052, "structure_is_by_analogy": true}], "energy_above_that_mixture_meV_per_atom": 110}, "notes_on_the_results": {"notes": ["No lower state came from starting with parallel or opposed spins."], "on_the_method": {"known_error": "On compounds with a large volume per atom in our tests, it missed measured formation enthalpies by 0.06 eV per atom and volumes by 1.7% on average. Its competing phases and elements may have used any of our builds. Put on one zero, their energies agreed within 0.13 meV per atom in nine of ten, but about one magnetic run in fifty ended in another state."}}, "run_times": {"relaxation_and_ground_state": ["The learned potential PET-MAD, first guess at the structure, which DFT may not use (3 atoms): 8 s on 4 vCPUs (Intel Xeon).", "r²SCAN+rVV10 single point, 12 runs: from 5 s (3 atoms, 8×8×8 k-mesh, light settings) to 17 s (6 atoms, 256 k-points, spin-polarised, light settings) on 4 vCPUs (Intel Xeon), summing to 1.9 min.", "r²SCAN+rVV10 relaxation, 2 runs (3 atoms, 4 steps): 12 s (8×8×8 k-mesh) and 14 s (14×14×14 k-mesh) on 4 vCPUs (Intel Xeon).", "r²SCAN+rVV10 single point with band energies (3 atoms, 9×9×9 k-mesh, bands at 108 k-points): 12 s on 4 vCPUs (Intel Xeon).", "r²SCAN+rVV10 single point with density of states (3 atoms, 12×12×12 k-mesh): 12 s on 4 vCPUs (Intel Xeon).", "r²SCAN+rVV10+SOC single point with density of states (3 atoms, 12×12×12 k-mesh): 16 s on 16 vCPUs (Intel Xeon).", "Together these used 16 vCPU-minutes."]}}